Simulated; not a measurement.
{"formula": "C2H10As2N2O4", "space_group": "C2/c", "property": "effective masses", "method": {"name": "r²SCAN+rVV10 without spin–orbit coupling or phonons, as the bare bands' conductivity masses, averaged over each edge's carriers at 300 K", "program": "The DFT code and BoltzTraP2 26.3.1", "known_error": "In our tests against HSE06 with spin–orbit coupling, r²SCAN's mean masses were 8% off for the electrons of 12 semiconductors and 13% off for the holes of nine, which were mostly too light."}, "notes": ["A carrier's mass is the harmonic mean over directions.", "The distance to the next band is the least at one k-point, among the states within 0.1 eV of the edge.", "Coordinates of k are in the reciprocal axes of the conventional cell.", "The remaining notes are on the crystal's structure and ground state.", "The gap in r²SCAN+rVV10 is typically 20 to 30% too narrow, by our tests."], "values": {"electron_mass_mₑ": 1.6, "electron_masses_by_direction_mₑ": {"at 5° from the normal to the bc plane": 0.91, "along b": 1.6, "at 5° from c": 5.0}, "electron_density_of_states_mass_mₑ": 2.1, "effective_density_of_conduction_states_at_300_K_per_cm3": 7.4e+19, "conduction_bottom_at": "Γ", "distance_to_the_next_conduction_band_eV": 0.4, "hole_mass_mₑ": 2.3, "hole_masses_by_direction_mₑ": {"along b": 1.4, "normal to the bc plane": 1.9, "along c": 14}, "hole_density_of_states_mass_mₑ": 2.7, "effective_density_of_valence_states_at_300_K_per_cm3": 1.1e+20, "valence_top_at": "zone-boundary point k = (1, 0, 0)", "distance_to_the_next_valence_band_eV": 0.03}, "structure": {"cell": {"a": 17.807, "b": 4.656, "c": 12.819, "beta": 133.5}, "sites": [["C", "8f", 0.0412, 0.0017, 0.2473], ["H", "8f", 0.034, 0.1871, 0.6904], ["H", "8f", 0.0343, 0.193, 0.1918], ["H", "8f", 0.1514, 0.1834, 0.451], ["H", "8f", 0.1517, 0.1881, 0.9489], ["H", "8f", 0.2048, 0.0024, 0.401], ["As", "8f", 0.1661, 0.4746, 0.1547], ["O", "8f", 0.1612, 0.4979, 0.5163], ["O", "8f", 0.2008, 0.0973, 0.1981], ["N", "8f", 0.1438, -0.0003, 0.3956]], "relaxed_in": "r²SCAN+rVV10", "starting_structure": "a measured one from the Crystallography Open Database"}, "ground_state": {"method": "r²SCAN+rVV10", "program": "dft", "energy_above_hull_meV_per_atom": 93, "magnetic_order": "none"}, "run_times": {"this_property": ["r²SCAN+rVV10 single point with band energies, 6 runs (40 atoms, 24 k-points): from 9 s (bands at 10 k-points) to 26 s (bands at 320 k-points) on 16 vCPUs (AMD EPYC), summing to 1.9 min.", "BoltzTraP2, band interpolation and Boltzmann transport (40 atoms, 4 bands, 534 irreducible k-points): 21 s on 4 vCPUs (AMD EPYC).", "Together these used 31 vCPU-minutes."]}}